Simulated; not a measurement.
{"formula": "CuScO2", "space_group": "P6_3/mmc", "property": "shifts of the vibrations at Γ with pressure", "method": {"name": "harmonic modes at Γ, from force constants by perturbation theory in r²SCAN, in cells with 2% less and more volume, with the shape and atoms relaxed", "program": "The DFT code, with our own scripts for the modes and their slopes", "known_error": "In our tests on 14 insulators without moments, half of 62 measured slopes, all under 10 cm⁻¹ per GPa, were met within 0.4, and nine in ten within 1.1."}, "notes": ["A Grüneisen parameter is −d ln ν/d ln V, and a slope is that times the frequency over the bulk modulus, both at zero pressure and 0 K.", "In our tests, two codes' Grüneisen parameters differed by up to 0.15 for lines above 170 cm⁻¹, and mostly by up to 0.4 for those from 90 to 150, and none under 90 was compared. For a line near 90 cm⁻¹ that pressure softens fast, they were −5.9 and −4.4.", "Polar modes are taken at their transverse frequencies.", "The remaining notes are on the crystal's structure and ground state.", "r²SCAN binds monovalent Cu in oxides too weakly against divalent Cu and the metal, by about 0.1 eV for each Cu atom in our test against measurement. So it makes Cu₂O unstable against CuO and Cu, though the real one is stable.", "r²SCAN puts Cu's and Ag's filled d levels too high, so such a compound's gap is typically 0.8 to 1.5 eV too narrow, and can close."], "values": {"highest_mode_slope_cm-1_per_GPa": 5.9, "highest_mode_gruneisen_parameter": 1.13, "least_gruneisen_parameter_of_modes_from_50_cm-1": -3.7, "modes": [{"frequency_cm-1": 52, "symmetry": "E2u", "allowed_in": "neither Raman nor infrared", "gruneisen_parameter": -3.7, "slope_cm-1_per_GPa": -1.4, "kinetic_energy_and_motion": "Sc 61%, O 39%"}, {"frequency_cm-1": 107, "symmetry": "E2g", "allowed_in": "Raman", "gruneisen_parameter": -0.6, "slope_cm-1_per_GPa": -0.4, "kinetic_energy_and_motion": "Cu 99%; shifts CuO₂ groups"}, {"frequency_cm-1": 139, "symmetry": "E1u", "allowed_in": "infrared", "gruneisen_parameter": -0.3, "slope_cm-1_per_GPa": -0.3, "kinetic_energy_and_motion": "Cu 53%, Sc 38%"}, {"frequency_cm-1": 235, "symmetry": "B1g", "allowed_in": "neither Raman nor infrared", "gruneisen_parameter": 1.14, "slope_cm-1_per_GPa": 1.9, "kinetic_energy_and_motion": "Cu 86%; shifts CuO₂ groups"}, {"frequency_cm-1": 269, "symmetry": "B2u", "allowed_in": "neither Raman nor infrared", "gruneisen_parameter": 1.19, "slope_cm-1_per_GPa": 2.2, "kinetic_energy_and_motion": "Sc 85%, O 15%"}, {"frequency_cm-1": 335, "symmetry": "E2u", "allowed_in": "neither Raman nor infrared", "gruneisen_parameter": 2.56, "slope_cm-1_per_GPa": 6.0, "kinetic_energy_and_motion": "O 61%, Sc 39%; turns CuO₂ groups"}, {"frequency_cm-1": 344, "symmetry": "A2u", "allowed_in": "infrared", "gruneisen_parameter": 1.14, "slope_cm-1_per_GPa": 2.7, "kinetic_energy_and_motion": "Sc 64%, Cu 35%"}, {"frequency_cm-1": 355, "symmetry": "E1u", "allowed_in": "infrared", "gruneisen_parameter": 2.17, "slope_cm-1_per_GPa": 5.4, "kinetic_energy_and_motion": "O 68%, Sc 31%; bends CuO₂ groups"}, {"frequency_cm-1": 391, "symmetry": "E1g", "allowed_in": "Raman", "gruneisen_parameter": 1.29, "slope_cm-1_per_GPa": 3.5, "kinetic_energy_and_motion": "O 100%; turns CuO₂ groups"}, {"frequency_cm-1": 409, "symmetry": "E2g", "allowed_in": "Raman", "gruneisen_parameter": 1.16, "slope_cm-1_per_GPa": 3.3, "kinetic_energy_and_motion": "O 99%; bends CuO₂ groups"}, {"frequency_cm-1": 629, "symmetry": "A2u", "allowed_in": "infrared", "gruneisen_parameter": 1.44, "slope_cm-1_per_GPa": 6.3, "kinetic_energy_and_motion": "O 76%, Cu 20%; stretches Cu–O antisymmetrically"}, {"frequency_cm-1": 701, "symmetry": "A1g", "allowed_in": "Raman", "gruneisen_parameter": 1.11, "slope_cm-1_per_GPa": 5.4, "kinetic_energy_and_motion": "O 100%; stretches Cu–O symmetrically"}, {"frequency_cm-1": 710, "symmetry": "B2u", "allowed_in": "neither Raman nor infrared", "gruneisen_parameter": 1.1, "slope_cm-1_per_GPa": 5.5, "kinetic_energy_and_motion": "O 85%, Sc 15%; stretches Cu–O symmetrically"}, {"frequency_cm-1": 745, "symmetry": "B1g", "allowed_in": "neither Raman nor infrared", "gruneisen_parameter": 1.13, "slope_cm-1_per_GPa": 5.9, "kinetic_energy_and_motion": "O 86%; stretches Cu–O antisymmetrically"}], "bulk_modulus_GPa": 143, "percent_change_of_axes_for_1_percent_of_volume": {"a": 0.44, "c": 0.13}}, "structure": {"cell": {"a": 3.216, "c": 11.351}, "sites": [["Cu", "2c", "1/3", "2/3", 0.25], ["Sc", "2a", 0, 0, 0], ["O", "4f", "1/3", "2/3", 0.0895]], "relaxed_in": "r²SCAN", "starting_structure": "a measured one from the Crystallography Open Database"}, "ground_state": {"method": "r²SCAN", "program": "dft", "energy_above_hull_meV_per_atom": 12, "magnetic_order": "none"}, "notes_on_the_results": {"notes": ["A separate calculation of its harmonic spectrum, by frozen waves, found no imaginary mode at its own wavevectors."]}, "run_times": {"this_property": ["r²SCAN relaxation in a fixed cell, 2 runs (8 atoms, 576 k-points): 4 s (1 step) and 5 s (3 steps) on 16 vCPUs (AMD EPYC).", "r²SCAN relaxation in a fixed cell, 3 runs (8 atoms, 576 k-points): from 16 s (1 step) to 26 s (3 steps) on 4 vCPUs, summing to 61 s.", "r²SCAN DFPT Γ-point phonons with their ground state, 3 runs (8 atoms, 243 k-points): 17 to 25 s each on 16 vCPUs (AMD EPYC), summing to 62 s.", "Together these used 23 vCPU-minutes."]}}